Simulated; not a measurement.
{"reaction": "[MoO₂F₃(H₂O)]⁻ + e⁻ ⇌ [MoOF₃(OH)₂]²⁻", "what": "Reduction of Mo(VI) with 3 × fluoride, at a net charge of −1, to Mo(V), with no proton", "ligand": {"name": "fluoride", "as_a_neutral_molecule": "HF", "SMILES_without_its_movable_protons,_and_with_its_donors_numbered": "[F-:1]"}, "about": "An equilibrium in water at 25 °C and infinite dilution, of the sort that decides what wet etches, cleans and polishes dissolve and keep in solution. A complex here has one central atom, and is given in its lowest form found, with whatever number of bound waters that has. Ions and ligands are crossed to fill series, so many of these species would really precipitate, polymerise or react further, or form too slowly to be seen, and none of that is considered.", "series": ["Reduction of M(VI) with 3 × fluoride, at a net charge of −1, to M(V), with no proton", "Reduction of Mo(VI) with 3 × L, at a net charge of −1, to Mo(V), with no proton", "Reduction of Mo(VI) with n × fluoride, at a net charge of −1, to Mo(V), with no proton", "Reduction of Mo(VI) with 3 × fluoride, at a net charge of q, to Mo(V), with no proton"], "method": {"solvent": "There are two models of the water, both inside a continuum. The fuller one gives each solute 12 explicit outer waters, beyond any that are bound to its centre. The other has no outer waters. The continuum has no hydrogen bonds, and hydrates small or highly charged ions too weakly, so without outer waters a reaction that neutralises charge is often too favourable by many powers of ten.", "structures": "The learned potential OrbMol-v2, with a cheap continuum and corrections from DFT, searched the number of bound waters, the donors, the protons' places, the shape and the conformation. The lowest forms were then relaxed in B3LYP-D4 by PySCF, in C-PCM water with SMD's radii, with def2-SVP on H to F, def2-TZVP on heavier atoms (less the main groups' f functions), and diffuse functions on N, chalcogens and halogens. They were ranked by their free energy in ωB97M-V, the main method, less 8 kJ/mol for each bound water, which is our estimate of its gain from outer waters. The lowest was given outer waters, as were any close second and any likely form with one or two more bound waters, which may last only among outer ones. The lowest of those was then taken, by that method and the potential's vibrations, or by DFT's own where those were in doubt. It's used in every method. The model with no outer waters uses the form from which that cluster was begun, which needn't be its own lowest. Except under its clusters, a species is described below as it is with no outer waters.", "outer_waters": "The learned potential searched about 250 arrangements of the outer waters on that form, and B3LYP-D4 relaxed the whole of the likeliest cluster in which the solute keeps its protons and ligands. Its vibrations are from one-sided differences of DFT's forces, less the potential's estimate of their anharmonic error. A solute X has the chemical potential of X(H₂O)₁₂, less that of (H₂O)₁₂ at a twelfth of the liquid's concentration. One minimum so stands for the liquid's many arrangements. Bound waters may come off as it relaxes, which leaves more than 12 outer ones, and those further ones are subtracted at water's own chemical potential. The solute's conformation isn't searched again among the waters, so it may keep an inner hydrogen bond that they would really open. A free ligand, or an ion with only water's ligands, usually has the mean of two or three independent searches. Any CCSD(T) value with outer waters is ωB97M-V's, plus what CCSD(T) changes in the reaction without them, in which each proton is for this counted as H₃O⁺ less H₂O. There is none if a species has another form among the waters.", "free_energies": "All methods share the terms for nuclear motion: a rigid rotor with B3LYP-D4's unscaled harmonic vibrations, from differences of its forces, with Grimme's free-rotor entropy for modes under about 100 cm⁻¹. Small imaginary wavenumbers, which waters' nearly free turns often give, count as real. The terms include the spin's multiplicity and the symmetry number, which for a complex and its clusters is that of its donors on the nearest ideal polyhedron, halved if it's chiral and its ligand isn't. A linear complex has the whole molecule's, if that is larger. Other forms, conformers and orbital degeneracy aren't counted. Solutes are at 1 mol/L, and water is the pure liquid.", "stand_ins": "So it searched again, with a closed-shell element standing in for the centre, for the forms and outer waters of [MoO₂F₃(H₂O)]⁻, and for the forms and outer waters of [MoOF₃(OH)₂]²⁻. DFT relaxed both results with the real element, and the second was taken if it was clearly lower or a new form.", "energies": "Final energies are single points by PySCF, in the def2-TZVPD basis with density fitting, in SMD's continuum of water at 25 °C, with SMD18's radii for Br and I and at least 2 Å for each metal. Elements past Kr have def2's scalar-relativistic core potentials, and there is no other relativity, no spin–orbit coupling and no counterpoise correction. The second continuum is C-PCM, with 1.2 times the van der Waals radii (1.32 Å for H, and at least 2.4 Å for metals) and no surface tensions. The values in a vacuum are on the same structures. There most ions with two or more negative charges don't bind their last electrons, which only the basis holds in. Open shells are unrestricted. Several fillings of the centre's open shell were tried where its levels lie close.", "water": "With outer waters, a water molecule's chemical potential is the step from (H₂O)₁₂ to (H₂O)₁₃, by the means of about 16 searches of each. Without them, it's that of one molecule in the continuum, at 55.34 mol/L.", "protons": "With outer waters, the proton's chemical potential is calculated, as the step from (H₂O)₁₂ to H⁺(H₂O)₁₂. Without them it isn't calculated: its hydration free energy is −1112.5 kJ/mol, which Tissandier and colleagues derived from measurements (as given by Kelly, Cramer and Truhlar, J. Phys. Chem. B 111, 408).", "electrons": "The electron is at the standard hydrogen electrode, with H₂ gas at 1 bar calculated in the same method.", "properties": "Charges, spins and Wiberg's bond orders are of ωB97M-V's orbitals in SMD, in intrinsic atomic orbitals that are built on the free atoms' Hartree–Fock orbitals. The frontier levels are that calculation's too, where the lowest empty one is often a diffuse state, and the dipole is about the centre of mass.", "tests": "Of 464 species that were searched again with twice the starts, 13 came out over 14 kJ/mol lower with outer waters, which is 2.5 powers of ten in a constant, and 13 as much higher. The largest fall was 25 kJ/mol. Of 925 searches of outer waters on ions that had several, 1 ended over 25 kJ/mol above their middle one, or the lower of two. Such a stray is left out, but wouldn't be noticed in a complex with a ligand, which nearly always has only one. In 189 reactions with no outer waters, ωB97M-V/def2-QZVPPD was 2.9 kJ/mol from the main method on average (4.2% of their free energies' mean size). In 189 reactions with no outer waters, ωB97M-V by Psi4 was 0.9 kJ/mol from the main method on average (1.3% of their free energies' mean size).", "runs": "The runs below include those on rival forms, whose warnings needn't apply to the forms that are used."}, "results": [{"model": "with 12 outer waters", "equation": "[MoO₂F₃(H₂O)]⁻ + e⁻ ⇌ [MoOF₃(OH)₂]²⁻", "known_error": "Against 76 potentials that were measured, or follow from measured constants, ωB97M-V's values with 12 outer waters were 0.20 V off on average (34% of their mean size), with a mean error of +0.12. The other methods' average misses were: PBE0-D3(BJ) 0.19, r²SCAN-D4 0.31, CCSD(T) 0.08 (on 12). Between like-charged cases that differ only in the ion or the ligand, the 104 changes were off by 35% of their measured mean size, and 96% of the 83 of 0.2 V or more had the right sign. Within one oxidation state, the 46 changes were off by 14% of their measured mean size, and 100% of the 35 of 0.2 V or more had the right sign. The check of ωB97M-V, whose marks were 0.3 V, 50% and 85%, was passed. For the 4 with this case's charges, the mean error was +0.44. Too few have this ion or this ligand to give an error for those.", "scatter": "Independent searches of one solute's outer waters scatter by about 6 kJ/mol, which here is a standard deviation of about 0.08 in the value.", "standard potential against the hydrogen electrode, in V": {"ωB97M-V": -0.06, "PBE0-D3(BJ)": -0.13, "r²SCAN-D4": -0.44}, "agreement": "The 3 methods agree in sign, and span 0.38. They share the structures and the model of the water, whose errors aren't in that spread."}, {"model": "with no outer waters", "equation": "[MoO₂F₃(H₂O)]⁻ + e⁻ ⇌ [MoOF₃(OH)₂]²⁻", "known_error": "Against 76 potentials that were measured, or follow from measured constants, ωB97M-V's values with no outer waters were 0.47 V off on average (83% of their mean size), with a mean error of +0.43. The other methods' average misses were: PBE0-D3(BJ) 0.36, r²SCAN-D4 0.27, LC-ωPBE-D3(BJ) 0.44, CCSD(T) 0.29 (on 12). Between like-charged cases that differ only in the ion or the ligand, the 104 changes were off by 29% of their measured mean size, and 99% of the 83 of 0.2 V or more had the right sign. Within one oxidation state, the 46 changes were off by 18% of their measured mean size, and 100% of the 35 of 0.2 V or more had the right sign. The check of ωB97M-V, whose marks were 0.3 V, 50% and 85%, was missed. For the 4 with this case's charges, the mean error was +0.18. Too few have this ion or this ligand to give an error for those.", "standard potential against the hydrogen electrode, in V": {"ωB97M-V": -0.25, "PBE0-D3(BJ)": -0.55, "r²SCAN-D4": -0.85, "LC-ωPBE-D3(BJ)": -0.33}, "agreement": "The 4 methods agree in sign, and span 0.60, or 240% of ωB97M-V's value. They share the structures and the model of the water, whose errors aren't in that spread.", "in_another_continuum": {"ωB97M-V in C-PCM": -0.37}}], "free_energy's_parts_kJ_per_mol, with H₂ as the reductant": {"ωB97M-V energy in a vacuum": 1779.0, "ωB97M-V SMD solvation": -618.2, "the protons' cited hydration": -1112.5, "B3LYP-D4 nuclear motion, with spin and symmetry": -23.8, "total with no outer waters": 24.5, "ωB97M-V change to the model with outer waters": -19.1, "total with 12 outer waters": 5.4}, "species": [{"species": "[MoO₂F₃(H₂O)]⁻", "spin": "singlet", "coordination_number": 6, "shape": "distorted octahedral", "opposite_each_other": ["F and F", "F and O", "H₂O and O"], "bonds_to_the_centre": [{"donor": "F", "B3LYP-D4_lengths_Å": [1.93, 1.932, 1.995], "ωB97M-V_bond_orders": [0.56, 0.55, 0.44]}, {"donor": "O", "B3LYP-D4_lengths_Å": [1.699, 1.713], "ωB97M-V_bond_orders": [1.75, 1.69]}, {"donor": "H₂O", "B3LYP-D4_lengths_Å": [2.424], "ωB97M-V_bond_orders": [0.15]}], "ωB97M-V_charges_e": {"Mo": 2.0, "F, on average": -0.61, "O, on average": -0.63, "H₂O": 0.1}, "most_positive_proton": {"on": "O", "ωB97M-V_charge_e": 0.428, "B3LYP-D4_bond_length_Å": 0.971}, "ωB97M-V_levels_eV": {"highest filled": -10.999, "lowest empty": -0.029}, "ωB97M-V_dipole_D": 5.76, "ωB97M-V_SMD_solvation_energy_kJ_per_mol": -272.1, "B3LYP-D4_zero_point_energy_kJ_per_mol": 95.7, "symmetry_number": 1, "searched": {"relaxations by the learned potential": 704, "constitutions ranked by DFT": 21, "forms that DFT began to relax": 18}, "other_forms": [{"form": "[MoO₂F₃]⁻", "spin": "singlet", "shape": "trigonal bipyramidal", "donors": {"F": 3, "O": 2}, "free_energy_above_it_with_no_outer_waters_kJ_per_mol": {"ωB97M-V": -5.1, "PBE0-D3(BJ)": -10.8, "r²SCAN-D4": -2.8, "LC-ωPBE-D3(BJ)": -9.7}}], "B3LYP-D4_harmonic_wavenumbers_cm⁻¹": "118 140 153 172 200 227 239 269 274 309 358 402 455 541 542 555 906 980 1565 3755 3834", "B3LYP-D4_atoms_Å": "Mo 0.000 0.000 0.000; F 0.899 1.582 0.644; F -0.214 -1.819 -0.613; F 1.268 -0.877 1.267; O -0.446 0.702 -1.498; O -1.399 0.097 0.958; O 2.103 -0.245 -1.180; H 2.685 -0.926 -0.806; H 2.026 -0.456 -2.124", "its_clusters_with_outer_waters": [{"hydrogen_bonds_given_to_the_outer_waters": 2, "hydrogen_bonds_taken_from_them": 5, "ωB97M-V_charge_on_them_e": -0.07, "B3LYP-D4_bonds_to_the_centre_Å": {"F": [1.936, 1.937, 2.075], "O": [1.698, 1.71], "H₂O": [2.247]}, "ωB97M-V_chemical_potential_less_that_with_no_outer_waters_kJ_per_mol": 1.3}], "the_first_cluster's_B3LYP-D4_atoms_Å": "Mo 0.000 0.000 0.000; F 1.719 0.435 0.777; F -1.297 -0.930 -1.097; F 0.701 -1.929 0.303; O -0.246 1.555 -0.668; O -0.912 0.022 1.431; O 1.224 -0.410 -1.840; H 1.282 -1.287 -2.293; H 2.019 0.110 -2.107; O 3.218 -2.577 -0.570; H 3.119 -2.625 -1.534; H 2.320 -2.337 -0.247; O 3.490 0.830 -2.695; H 3.937 0.608 -1.842; H 3.629 0.043 -3.275; O -1.168 -1.321 -3.881; H -0.787 -0.508 -4.297; H -1.257 -1.094 -2.936; O 3.748 -5.097 0.397; H 3.607 -4.187 0.036; H 4.518 -5.441 -0.080; O 1.195 -2.687 -3.327; H 0.897 -3.321 -2.630; H 0.358 -2.314 -3.691; O 3.541 -1.476 -4.219; H 4.298 -2.072 -4.113; H 2.763 -1.986 -3.898; O -0.022 0.933 -4.993; H 0.415 1.493 -4.304; H 0.700 0.653 -5.576; O 1.189 2.492 -3.038; H 2.050 2.035 -2.936; H 0.691 2.241 -2.235; O 4.323 -0.015 -0.184; H 4.088 -0.960 -0.326; H 3.524 0.329 0.257; O 0.101 -4.094 -1.254; H 0.236 -3.369 -0.608; H 0.536 -4.895 -0.871; O 1.365 -6.296 -0.206; H 2.266 -5.937 -0.006; H 1.506 -6.966 -0.892; O -2.066 -4.010 -3.024; H -1.871 -3.185 -3.502; H -1.340 -4.074 -2.364"}, {"species": "[MoOF₃(OH)₂]²⁻", "spin": "doublet", "spins_tried": ["doublet"], "ωB97M-V_⟨S²⟩": 0.756, "coordination_number": 6, "shape": "octahedral", "opposite_each_other": ["F and O", "F and OH", "F and OH"], "bonds_to_the_centre": [{"donor": "F", "B3LYP-D4_lengths_Å": [2.021, 2.023, 2.071], "ωB97M-V_bond_orders": [0.45, 0.44, 0.37]}, {"donor": "O", "B3LYP-D4_lengths_Å": [1.714], "ωB97M-V_bond_orders": [1.75]}, {"donor": "OH", "B3LYP-D4_lengths_Å": [1.982, 1.984], "ωB97M-V_bond_orders": [0.65, 0.64]}], "ωB97M-V_charges_e": {"Mo": 1.88, "F, on average": -0.7, "O": -0.69, "OH, on average": -0.54}, "ωB97M-V_spin_on_the_centre": 0.96, "most_positive_proton": {"on": "O", "ωB97M-V_charge_e": 0.382, "B3LYP-D4_bond_length_Å": 0.97}, "ωB97M-V_levels_eV": {"highest filled": -8.168, "lowest empty": 0.928}, "ωB97M-V_dipole_D": 4.42, "ωB97M-V_SMD_solvation_energy_kJ_per_mol": -890.2, "B3LYP-D4_zero_point_energy_kJ_per_mol": 89.2, "symmetry_number": 1, "searched": {"relaxations by the learned potential": 352, "constitutions ranked by DFT": 10, "forms that DFT began to relax": 18}, "other_forms": [{"form": "[MoO₂F₃]²⁻", "spin": "doublet", "shape": "trigonal bipyramidal", "donors": {"F": 3, "O": 2}, "free_energy_above_it_with_no_outer_waters_kJ_per_mol": {"ωB97M-V": 17.4, "PBE0-D3(BJ)": 9.5, "r²SCAN-D4": 16.7, "LC-ωPBE-D3(BJ)": 16.7}}], "B3LYP-D4_harmonic_wavenumbers_cm⁻¹": "137 143 175 201 227 247 255 275 283 320 340 364 434 457 516 561 750 767 914 3770 3772", "B3LYP-D4_atoms_Å": "Mo 0.000 0.000 0.000; F -0.413 0.095 2.028; F 1.675 -0.858 0.741; F 0.695 1.856 0.395; O 0.629 0.013 -1.594; O -1.782 0.812 -0.302; O -0.892 -1.772 0.022; H -2.488 0.162 -0.448; H -0.309 -2.483 0.333", "its_clusters_with_outer_waters": [{"hydrogen_bonds_given_to_the_outer_waters": 2, "hydrogen_bonds_taken_from_them": 8, "ωB97M-V_charge_on_them_e": -0.41, "B3LYP-D4_bonds_to_the_centre_Å": {"F": [2.023, 2.025, 2.129], "O": [1.709], "OH": [1.961, 1.967]}, "ωB97M-V_chemical_potential_less_that_with_no_outer_waters_kJ_per_mol": -24.8}], "the_first_cluster's_B3LYP-D4_atoms_Å": "Mo 0.000 0.000 0.000; F -0.342 0.427 2.058; F 1.479 -1.065 0.880; F 1.140 1.660 0.193; O 0.513 -0.336 -1.595; O -1.515 1.220 -0.293; O -1.248 -1.493 0.238; H -2.403 0.882 -0.050; H -1.196 -2.072 1.030; O -1.837 -0.282 -3.447; H -1.887 0.688 -3.312; H -1.003 -0.514 -3.000; O -1.575 2.458 -2.620; H -2.362 3.017 -2.698; H -1.620 2.032 -1.713; O -3.330 -1.625 -1.442; H -2.559 -1.691 -0.817; H -2.947 -1.140 -2.206; O -3.046 2.176 4.235; H -2.214 2.542 3.854; H -3.083 1.279 3.837; O -4.070 0.199 0.434; H -4.874 0.713 0.271; H -4.002 -0.459 -0.304; O 0.372 3.933 -1.016; H -0.224 3.592 -1.711; H 0.712 3.115 -0.584; O -0.647 2.939 3.008; H -0.490 2.056 2.604; H -0.903 3.528 2.260; O -2.770 -0.304 2.888; H -1.870 -0.014 2.602; H -3.312 -0.194 2.077; O 0.993 1.643 -3.623; H 0.129 2.063 -3.450; H 1.000 0.908 -2.981; O -1.509 -2.871 2.696; H -2.031 -2.067 2.902; H -0.594 -2.670 3.003; O -1.389 4.663 0.952; H -2.266 4.394 0.640; H -0.775 4.434 0.207; O 1.164 -2.301 3.227; H 1.291 -1.651 3.934; H 1.312 -1.799 2.390"}], "run_times": ["a search by a learned potential (OrbMol-v2, with a cheap continuum), with single points by B3LYP-D4 in C-PCM water in PySCF, 2 runs (3 to 12 atoms): 18 to 71 s each on 8 vCPUs (AMD EPYC, Intel Xeon).", "relaxation of the likeliest forms by B3LYP-D4 in C-PCM water, in PySCF, 4 runs (3 to 9 atoms): 17 to 231 s each on 4 vCPUs (AMD EPYC, Intel Xeon).", "a search by a learned potential (OrbMol-v2, with a cheap continuum), with single points and forces by B3LYP-D4 in C-PCM water in PySCF, 2 runs (12 atoms): 108 to 181 s each on 8 vCPUs (AMD EPYC, Intel Xeon).", "a search by a learned potential (OrbMol-v2, with a cheap continuum and a closed-shell stand-in for the centre), with single points by B3LYP-D4 in C-PCM water in PySCF (12 atoms): 69 s on 8 vCPUs (Intel Xeon).", "a search by a learned potential (OrbMol-v2, with a cheap continuum and a closed-shell stand-in for the centre), with single points and forces by B3LYP-D4 in C-PCM water in PySCF, 2 runs (12 atoms): 192 to 200 s each on 8 vCPUs (AMD EPYC).", "vibrations by B3LYP-D4 in C-PCM water, in PySCF, 6 runs (2 to 9 atoms): 5 to 292 s each on 4 vCPUs (AMD EPYC, Intel Xeon).", "def2-TZVPD single points in PySCF, in four functionals in SMD water, and in ωB97M-V also in C-PCM and a vacuum, 6 runs (2 to 9 atoms): 5 to 441 s each on 4 vCPUs (AMD EPYC, Intel Xeon).", "a search for forms with more bound waters by a learned potential (OrbMol-v2, with a cheap continuum), with single points by B3LYP-D4 in C-PCM water in PySCF (12 atoms): 24 s on 8 vCPUs (Intel Xeon).", "a search of outer waters by a learned potential (OrbMol-v2, with a cheap continuum), 3 runs (42 to 45 atoms): 664 to 1,017 s each on 32 vCPUs (AMD EPYC).", "relaxation with outer waters by B3LYP-D4 in C-PCM water, in PySCF, 6 runs (42 to 45 atoms): 408 to 1,441 s each on 16 vCPUs (AMD EPYC, Intel Xeon).", "a search of outer waters by a learned potential (OrbMol-v2, with a cheap continuum), with a closed-shell stand-in for the centre, 3 runs (42 to 45 atoms): 741 to 1,149 s each on 32 vCPUs (AMD EPYC, Intel Xeon).", "def2-TZVPD single points in PySCF, in three functionals in SMD water, 3 runs (42 to 45 atoms): 741 to 1,213 s each on 16 vCPUs (AMD EPYC).", "vibrations with outer waters by B3LYP-D4 in C-PCM water, in PySCF, 4 runs (45 atoms): 945 to 1,765 s each on 32 vCPUs (AMD EPYC, Intel Xeon).", "relaxation of the likeliest forms by B3LYP-D4 in C-PCM water, in PySCF, 2 runs (9 atoms): 338 to 437 s each on 8 vCPUs (AMD EPYC).", "relaxation by B3LYP-D4 in C-PCM water, in PySCF (2 atoms): 17 s on 4 vCPUs (AMD EPYC)."]}